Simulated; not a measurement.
{"formula": "Er4OsBr4", "space_group": "C2/c", "property": "Bader charges", "method": {"name": "r²SCAN+rVV10, with Bader's analysis of the density", "program": "our DFT code", "known_error": "In our tests on ten compounds of lanthanides with 4f in the core, our DFT code's charge on the lanthanide was 0.03 to 0.08 e higher than VASP's, and no other element's differed by more."}, "notes": ["A Bader charge is not an oxidation state: in a salt it's usually smaller, and in an alloy it also counts how the atoms share the space.", "Our own script averages the atoms' charges, and gives any maximum of the density on a bond between two like atoms of a non-metal or metalloid to those atoms.", "The values leave out spin–orbit coupling.", "The remaining notes are on the crystal's structure and ground state.", "Er is calculated as trivalent, with its 4f electrons held in the core, so their moment and levels are left out. Its PAW file is pslibrary's, regenerated with an added f projector that was set by agreement with VASP.", "With spin–orbit coupling a gap in r²SCAN+rVV10 is usually too narrow, so it needn't be nearer the real one than the gap without.", "The ground state's values with spin–orbit coupling are our DFT code's without it, plus the changes that VASP finds in r²SCAN, since our DFT code can't add it with our PAW files that hold 4f electrons in the core."], "caution": "The crystal's structure or ground state is in some doubt; see the notes after the results.", "structure": {"cell": {"a": 12.355, "b": 12.25, "c": 6.475, "beta": 90.95}, "sites": [["Er", "8f", 0.0762, 0.1753, 0.49], ["Er", "8f", 0.1743, 0.0761, 0.0102], ["Os", "4e", 0, 0.9942, 0.25], ["Br", "8f", 0.1184, 0.3045, 0.0938], ["Br", "8f", 0.1926, 0.3884, 0.5956]], "relaxed_in": "r²SCAN+rVV10", "starting_structure": "a calculated one from the Materials Project"}, "values": {"mean_charges_e": {"Er": 1.55, "Os": -3.02, "Br": -0.79}, "mean_basin_volumes_Å3": {"Er": 17.4, "Os": 34.1, "Br": 33.7}}, "ground_state": {"method": "r²SCAN+rVV10", "program": "our DFT code", "energy_above_hull_meV_per_atom": 0, "magnetic_order_without_4f_moments": "none"}, "notes_on_the_results": {"notes": ["The basins leave out 3% of the cell, where the density is under 0.001 electrons per bohr³.", "The remaining notes are on the crystal's structure and ground state.", "The ground state's band edges weren't searched for again with spin–orbit coupling, so its gap with that may be too wide.", "At its size, the gap in r²SCAN+rVV10 is typically 20 to 40% too narrow, by our tests, and can be under half the real one."]}, "run_times": {"this_property": ["Our DFT code, r²SCAN+rVV10 single point with Bader charges (18 atoms, 72 k-points): 38 s on 16 vCPUs (Intel Xeon)."]}}